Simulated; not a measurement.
{"formula": "YCuZnSi2", "space_group": "I-4m2", "property": "orbital make-up of the electronic states", "method": {"name": "r²SCAN, with Löwdin's projections of the states", "program": "our DFT code", "known_error": "In our tests on 61 crystals, our DFT code and VASP agreed within 0.05 eV on a centre and 1 point on a share nine times in ten, but another choice of orbitals often changes a share by 10 to 60% of itself, and typically moves a centre by 0.1 eV, or by 0.3 for an early metal's d and 0.7 for a metal's p."}, "notes": ["Our DFT code projects the states on free atoms' orbitals, made orthogonal by Löwdin's method, and our own script averages over energy, so counts and shares are approximate.", "A shell's centre is the mean energy of the middle 80% of its filled states, over all its element's atoms, and its marks are the means around their 10% and 90% points. Its count includes its share of the bonds, so a formally empty shell has one too.", "In our tests against measurement (in arXiv:1505.05245 and arXiv:2007.11150), r²SCAN put the d states of Zn and Cd 1.6 to 3.2 eV too high.", "Energies are from the Fermi level, and states are counted down to −12 eV, or −17 for Y 4d, Zn 3d and Si 3p. A shell may have gaps between its marks, so its centre is a mean and needn't be a level. Weight in a distant band can pull a mark far out, and the centre too.", "Densities of states are of both spins, and are converged to about 5%, except beside narrow peaks and in dips. Those at the Fermi level are averaged over about 0.1 eV, so beside a steep edge they take in its tail.", "The rest of the states lies in shells that aren't named, such as most elements' outer s, or in no orbital, as between the atoms. Most metals' empty p shells aren't projected on, so their neighbours' counts and shares take in part of that weight.", "The d shell of Y is wide enough to take in part of the neighbours' states, so its weight in the filled states and at the Fermi level can be too high."], "structure": {"cell": {"a": 4.012, "c": 10.106}, "sites": [["Y", "2a", 0, 0, 0], ["Cu", "2c", 0, 0.5, 0.25], ["Zn", "2d", 0, 0.5, 0.75], ["Si", "4e", 0, 0, 0.385]], "relaxed_in": "r²SCAN", "starting_structure": "a calculated one from the Alexandria database"}, "values": {"filled_shells": {"Y 4d": {"electrons_per_atom": 2.4, "centre_eV": -3.45, "lower_mark_eV": -9.0, "upper_mark_eV": -0.7}, "Cu 3d": {"electrons_per_atom": 9.7, "centre_eV": -4.34, "lower_mark_eV": -5.2, "upper_mark_eV": -3.1}, "Zn 3d": {"electrons_per_atom": 9.9, "centre_eV": -8.65, "lower_mark_eV": -9.1, "upper_mark_eV": -8.1}, "Si 3p": {"electrons_per_atom": 3.4, "centre_eV": -4.3, "lower_mark_eV": -8.1, "upper_mark_eV": -1.6}}, "states_at_the_fermi_level_per_eV_per_atom": 0.26, "mean_states_per_eV_per_atom_in_ranges_from_the_fermi_level": {"−1.5 to 0 eV": 0.2, "−0.3 to 0 eV": 0.21, "0 to 0.3 eV": 0.36, "0 to 1.5 eV": 0.39}, "shares_at_the_fermi_level_percent": {"Y 4d": 38, "Si 3p": 30, "Cu 3d": 6, "Zn 3d": 1, "the rest": 24}, "states_at_the_fermi_level_per_eV_per_atom_of_its_element": {"Y 4d": 0.51, "Cu 3d": 0.081, "Zn 3d": 0.014, "Si 3p": 0.2}}, "ground_state": {"method": "r²SCAN", "program": "our DFT code", "energy_above_hull_meV_per_atom": 41, "magnetic_order": "none"}, "notes_on_the_results": {"notes": ["Within 1.5 eV of the Fermi level the density of states, per eV and atom and averaged over about 0.1 eV, is highest (0.60) at the upper end of that range. Within 1.5 eV of the Fermi level it is lowest (0.15) at −0.60 eV."]}, "run_times": {"this_property": ["Our DFT code, r²SCAN single point with density of states (5 atoms, 10×10×10 k-mesh, 18×18×18 k-mesh for the density of states): 47 s on 4 vCPUs (AMD EPYC)."]}}